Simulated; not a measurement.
{"formula": "Mn5GaSe8", "space_group": "F-43m", "property": "lattice thermal conductivity", "of": {"temperature_K": 600}, "method": {"name": "the phonons' Boltzmann equation with three-phonon, four-phonon and isotope scattering but none by electrons or spins, and wave-like tunnelling between branches, on forces from r²SCAN", "program": "The DFT code, phono3py 4.13 and FourPhonon 1.3, with our own scripts for the force constants", "known_error": "In our tests near 300 K, some in PBEsol, crystals that were too anharmonic for this method or had imaginary modes came out at 0.3 to 4 times the measured value."}, "notes": ["The crystal is taken as perfectly ordered, and any mixing of its elements on one kind of site, as in a solid solution, would usually lower the conductivity, and greatly if their masses differ widely.", "An element's sites are numbered in the order in which the structure lists them.", "The supercells' electrons are smeared by 0.2 eV, which weakens any anomaly that comes from the Fermi surface.", "Wavevectors q are in the reciprocal axes of the conventional cell.", "The remaining notes are on the crystal's structure and ground state.", "Without a U, r²SCAN can turn an insulating sulfide or selenide with moments into a metal, as r²SCAN did GaV₄S₈ in our tests, though most such metals had no gap in HSE06 either.", "r²SCAN can give a metal moments that are too large, or that the real one lacks, and can choose the wrong order.", "r²SCAN's large moments on Mn made several metals' volumes over 5% too large in our tests."], "caution": "Some of these results are doubtful; see the notes after them.", "values": {"conductivity_W_per_m_K": null}, "structure": {"cell": {"a": 10.745}, "sites": [["Mn", "4a", 0, 0, 0], ["Mn", "16e", 0.6279, 0.6279, 0.6279], ["Ga", "4c", 0.25, 0.25, 0.25], ["Se", "16e", 0.3824, 0.3824, 0.3824], ["Se", "16e", 0.8667, 0.8667, 0.8667]], "relaxed_in": "r²SCAN", "starting_structure": "a calculated one from the Alexandria database"}, "ground_state": {"method": "r²SCAN", "program": "dft", "energy_above_hull_meV_per_atom": 32, "magnetic_order": "ferrimagnetic"}, "notes_on_the_results": {"notes": ["The conductivity isn't settled, since in displacements as large as thermal motion's at 600 K the cubic forces are 33.0% of the harmonic ones, and we trust force constants of the lattice at rest only up to 30%. Its phonons' widths are on average 4.9% of their frequencies. The fitted force constants give no imaginary phonon.", "The solution itself came to 1.79 W/(m K), as a mean over directions. That and the figures below may be far off, and count as no values. In our tests, crystals that were too anharmonic mostly came out at 0.4 to 0.9 times their measured conductivities, but CuI at 4 times. The force constants were fitted to the forces in 56 randomly displaced supercells, without the long-range forces of Born charges, which need a gap.", "The forces are those of the ferrimagnetic state that was calculated, at 0 K. Heat that the spins carry is left out, and so is their scattering of phonons. That scattering would lower the lattice's part, above all where the spins are disordered. In r²SCAN the crystal has no gap, or one of under 0.1 eV. Heat that electrons carry, which is most of a good metal's, is left out, and so is their scattering of phonons. In our test, InAs, InSb and black phosphorus, whose calculated gaps are under 0.1 eV, came within 13% of their measured conductivities. Cu, TiC and θ-TaN came within 15% of the lattice's part in published calculations that have that scattering, but W was 4 times as high. Al was about 2 to 3.5 times as high as published even without it. TiN, HfN, TaC and NbC, which were checked for their high values, were 4 to 9 times as high as published lattice parts.", "The heat capacity is 1.85 MJ/(m³ K). In displacements as large as classical thermal motion's, the cubic forces are 33% of the harmonic ones. The strongest bonds set that figure, which says little of a loosely held atom. Over all the modes, most of which carry little heat, the phonons' widths are on average 4.9% of their frequencies. Four-phonon collisions make 14% of the scattering of those that carry the heat.", "Half of the heat is carried by phonons below 38 cm⁻¹, and nine tenths below 93, in a spectrum that reaches 254. Half is carried by free paths of over 23 nm, in modes that hold 0.60% of the heat capacity. Half is carried by phonons that are faster than 2.1 km/s, and half by those that live longer than 8.6 ps. These medians follow whichever modes still carry the heat, so more scattering can raise them.", "By frequency, in steps of 20 cm⁻¹ from zero, the shares of the heat are 15, 35, 25, 8, 9 and 3%, with 5% above 120. By branch, counted from the lowest at each wavevector, the first 6 carry 19, 30, 27, 2, 1 and 3%, and the other 36 together 17%.", "These are the 8 modes with the largest shares of the heat on this mesh of 729 wavevectors, each with its number of equivalent wavevectors, its frequency, speed and lifetime, and their joint share: branch 3 at q = (1/9, 1/9, 1/9), ×8, 26 cm⁻¹, 4.4 km/s, 35 ps, 11.5%; branch 3 at q = (1/3, 1/9, 1/9), ×24, 46 cm⁻¹, 3.8 km/s, 8.6 ps, 4.7%; branch 2 at q = (2/9, 0, 0), ×6, 16 cm⁻¹, 2.3 km/s, 68 ps, 4.5%; branch 1 at q = (2/9, 0, 0), ×6, 16 cm⁻¹, 2.3 km/s, 68 ps, 4.5%; branch 2 at q = (2/9, 2/9, 0), ×12, 23 cm⁻¹, 2.4 km/s, 35 ps, 3.9%; branch 3 at q = (2/9, 2/9, 0), ×12, 41 cm⁻¹, 3.9 km/s, 11 ps, 3.5%; branch 2 at q = (1/3, 1/9, 1/9), ×24, 25 cm⁻¹, 2.1 km/s, 18 ps, 2.9%; branch 1 at q = (1/9, 1/9, 1/9), ×8, 11 cm⁻¹, 1.8 km/s, 50 ps, 2.8%. The modes nearest Γ also stand for the longer waves that the mesh misses, so their shares, and those of the lowest frequencies, depend on the mesh.", "It would be 14% higher without four-phonon scattering, 1% higher with one isotope of each element, and the same by relaxation times, which treat every collision as resisting the flow. Tunnelling between modes gives 15% of it, or 0.26 W/(m K), which is left out of the shares of the heat above. Our own correction for the longest sound waves, which phono3py's mesh samples poorly, gives 12% of the conductivity. In grains of 100 nm, whose walls scatter every phonon, it is 1.35 W/(m K), or 75% as much. That includes 0.26 W/(m K) of tunnelling, which was calculated again with the walls' scattering added to the modes' widths. Of the heat in those grains, tunnelling aside, half is carried below 46 cm⁻¹ and nine tenths below 102, and the lowest three branches carry 68%. Tunnelling isn't calculated again for the mean values without four-phonon scattering and with one isotope of each element, but is held at 0.26 W/(m K).", "By the fitted force constants, the lowest optical mode at Γ is 69 cm⁻¹, with 63% of its kinetic energy on Se (51% on Se2 and 12% on Se1) and 37% on Mn (37% on Mn2); and the lowest mode of the waves that double the cell, at L, is 39 cm⁻¹, moving the atoms mostly across the wavevector, with 65% of its kinetic energy on Se (43% on Se2 and 22% on Se1) and 33% on Mn (27% on Mn2). Under 40 cm⁻¹ the fit can be off by tens of cm⁻¹, and can hide a weak instability. A mode can be low because its atoms are heavy, so these shares needn't show which atom is held most loosely.", "At 600 K its phonons are strongly damped. Heat then also shifts their frequencies, which is left out, and can change the value by a third or more.", "A separate calculation of its harmonic spectrum, by frozen waves, found no imaginary mode at its own wavevectors.", "The remaining notes are on the crystal's structure and ground state.", "The Mn ions lie on a symmetry axis and, by a rough count from the net moment, may have their d level partly filled, and no run started from a Jahn–Teller distortion that alternates from ion to ion. So r²SCAN could have missed a gap that needs such a distortion, or an order of the orbitals or charges."]}, "run_times": {"this_property": ["Drawing of randomly displaced supercells: 1 s on 4 vCPUs (AMD EPYC).", "r²SCAN single point, 60 runs (spin-polarised): from 45 s (56 atoms, 16 k-points) to 3.5 min (56 atoms, 24 k-points) on 16 vCPUs, summing to 91 min.", "phono3py and FourPhonon, phonon Boltzmann transport with three-phonon scattering and randomly sampled four-phonon processes, after a fit of force constants to given forces (14 atoms, 729 three-phonon q-points): 1.7 min on 16 vCPUs (AMD EPYC).", "Together these used 25 vCPU-hours."]}}